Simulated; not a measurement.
{"material": "amorphous Si₁₅Se₈₅", "family": "chalcogenide glasses", "design": {"Ge": 0, "As": 0, "Sb": 0, "Si": 15, "Ga": 0, "chalcogens": {"Se": 100}}, "nominal_atomic_percent": {"Si": 15, "Se": 85.0}, "method": "A learned potential (a NEP fitted to r²SCAN-D3) cooled 16 melts of about 400 atoms from 1400 K at 0.5 K/ps in LAMMPS. The melts were cooled under 0.1 GPa, which was then released. The densities and neighbours are the potential's, at 300 K, over the 16 that stayed amorphous. The mean coordination counts an atom's neighbours, which lie within 1.18 times the sum of the covalent radii. The neighbours are counted in the same way. The rest are means over small cells, which the potential quenched faster. r²SCAN-D3 in the DFT code relaxed the atoms without spin, in a cell whose volume the potential had set, and HSE06 was run on the result. A gap lies between a cell's highest filled and lowest empty levels at Γ. The gap without tail states leaves about four orbitals per hundred atoms out of each band. The formation energy is from the elements' crystals, with no correction. The quench is many orders of magnitude faster than any real melt's, and the glass has no hydrogen or pores, so a deposited film may be denser or lighter. This composition may crystallise or unmix when it is really melted. In tests r²SCAN-D3 lowered the potential's resting cells by 20 to 75 meV/atom, so the potential's structures are approximate.", "check_against_measurements": {"summary": "This method's density was compared with 44 bulk chalcogenide glasses. It was 5% low on average and 12% low at worst, and a change between any two was off by 4.4% (root mean square). Between like glasses of one series it did no better than keeping the volume of an atom constant. The error follows the composition, for a reason that is unchecked. Ge–As–Se glasses with at most 25% Ge and at least 60% Se were 6 to 10% too light and GeS₂ 12%, while selenides with 33 to 40% Ge were within 2%, glasses with Ga within about 3%, and tellurides 0 to 5% too light. The number density is the same quantity over the known mean mass, so it has the same errors. No deposited film was compared, and nor was any gap, formation energy or coordination number.", "properties": {"density": {"bar": "met", "least_change_taken_as_resolved": "13%"}, "number density": {"bar": "met", "least_change_taken_as_resolved": "13%"}}}, "density_g_per_cm3": {"mean": 3.644, "standard_error": 0.009}, "atoms_per_nm3": {"mean": 30.763, "standard_error": 0.073}, "mean_coordination": {"mean": 2.301, "standard_error": 0.001}, "formation_energy_ev_per_atom": {"mean": -0.129, "standard_error": 0.003}, "r2scan_gap_ev": {"mean": 1.351, "standard_error": 0.08}, "r2scan_gap_without_tail_states_ev": {"mean": 1.834, "standard_error": 0.027}, "hse06_gap_ev": {"mean": 1.97, "standard_error": 0.096}, "hse06_gap_without_tail_states_ev": {"mean": 2.471, "standard_error": 0.028}, "each_glass_density_g_per_cm3": [3.681, 3.644, 3.664, 3.663, 3.661, 3.6, 3.595, 3.64, 3.654, 3.708, 3.6, 3.639, 3.586, 3.679, 3.633, 3.66], "neighbours": {"Si": {"Se": {"number": 4.0, "distance_angstrom": 2.292}}, "Se": {"Si": {"number": 0.706, "distance_angstrom": 2.292}, "Se": {"number": 1.296, "distance_angstrom": 2.37}}}, "small_cells": {"asked": 6, "relaxed": 6, "with_hse06": 6, "whose_relaxation_ended_early": 0, "with_crystalline_order": 0}, "run_times": ["a learned potential's quench at 0.5 K/ps in LAMMPS, 4 melts to a run, 4 runs (400 atoms): 3,991 to 6,416 s each on 4 vCPUs (AMD EPYC).", "a learned potential's quench of 6 small cells in LAMMPS (80 atoms): 275 s on 4 vCPUs (AMD EPYC).", "r²SCAN-D3 relaxation, 6 runs (80 atoms): 206 to 676 s each on 16 vCPUs (AMD EPYC, Intel Xeon).", "r²SCAN-D3 single point, 6 runs (80 atoms): 11 to 29 s each on 16 vCPUs (AMD EPYC, Intel Xeon).", "HSE06 single point, 6 runs (80 atoms): 35 to 55 s each on 16 vCPUs (AMD EPYC, Intel Xeon)."]}